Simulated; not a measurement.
{"formula": "HfNbMnCo", "space_group": "F-43m", "property": "Bader charges", "method": {"name": "r²SCAN, with Bader's analysis of the density", "program": "our DFT code", "known_error": "In our tests on over 100 crystals, our DFT code's and VASP's mean charges of an element differed by 0.01 e in the median, and by about 0.3 e at most, in perchlorates, where our DFT code's match a calculation with all the electrons."}, "notes": ["A Bader charge is not an oxidation state: in a salt it's usually smaller, and in an alloy it also counts how the atoms share the space.", "Our own script averages the atoms' charges, and gives any maximum of the density on a bond between two like atoms of a non-metal or metalloid to those atoms.", "Electrons between the atoms, as in an electride, count as an atom's unless the density has a maximum there.", "The values leave out spin–orbit coupling.", "The remaining notes are on the crystal's structure and ground state.", "r²SCAN puts the magnetic metals Cr, Fe and Co too low in energy beside many of their compounds, so one that has been made can seem unstable, most of all where that element is among its competing phases.", "r²SCAN can give a metal moments that are too large, or that the real one lacks, and can choose the wrong order."], "structure": {"cell": {"a": 6.21}, "sites": [["Hf", "4a", 0, 0, 0], ["Nb", "4b", 0.5, 0.5, 0.5], ["Mn", "4c", 0.25, 0.25, 0.25], ["Co", "4d", 0.75, 0.75, 0.75]], "relaxed_in": "r²SCAN", "starting_structure": "a calculated one from the Alexandria database"}, "values": {"mean_charges_e": {"Hf": 1.31, "Nb": 0.69, "Mn": -0.99, "Co": -1.01}, "mean_basin_volumes_Å3": {"Hf": 13.4, "Nb": 15.2, "Mn": 15.9, "Co": 15.4}}, "ground_state": {"method": "r²SCAN", "program": "our DFT code", "energy_above_hull_meV_per_atom": 124, "magnetic_order": "ferromagnetic"}, "run_times": {"this_property": ["Our DFT code, r²SCAN single point with Bader charges (4 atoms, 15×15×15 k-mesh, spin-polarised): 79 s on 4 vCPUs (Intel Xeon)."]}}